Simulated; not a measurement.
{"material": "amorphous Cu₄₄Zr₂₉Ni₁₆B₁₁", "nominal_atomic_percent": {"B": 11.0, "Cu": 44.0, "Ni": 16.0, "Zr": 29.0}, "how_its_cells_were_made": "The learned potential PET-MAD-S 1.6 cooled 6 melts of about 100 atoms (starting temperature 3400 to 3700 K) at 92 to 100 K/ps, with its pressure corrected to DFT's, to 45% of their starting temperature, and then to 300 K in a few ps. VASP, in r²SCAN at one k-point, without spin, then relaxed each glass's atoms and volume at 0 K. So fast a quench leaves more disorder than a real glass has, and the composition may really crystallise or unmix.", "cells": 6, "density": {"method": "The volume that VASP's r²SCAN gave after the learned potential's quench.", "known_error": "Against 31 measured amorphous metals it was 3% high on average, and its root-mean-square error in a change was 9%.", "g_per_cm3": 7.69}, "resistivity": {"method": "Calculated by the Kubo–Greenwood formula, in r²SCAN without spin, by our plane-wave PAW DFT code, at 500 eV on a shifted 3×3×3 mesh. The formula's delta function is broadened to a half-width of 0.1 eV at 1/e of its height. The cells' conductivities are averaged over the axes and then over the cells. The structure is VASP's relaxed one, with no thermal motion, so the temperature enters only by the Fermi function. Spin–orbit coupling, localisation beyond the cell, and a real sample's impurities, voids and surfaces are left out.", "known_error": "It narrowly missed our bar on 93 measured amorphous metals with under 40% of Mn, Fe and Co. It was about 10% low on average, and the root-mean-square error of the logarithm was 26% (32% among films), against 53% for one constant. By a split made afterwards, the 71 that are based on transition metals give 21% against 28%, with 83% of clearly different pairs in the right order, where our bar is 85%. All ten that measure over 300 µΩ cm came out at 0.4 to 0.7 of that. Only one of the 93 held nitrogen, and none was a boride or phosphide of an early transition metal.", "numerical_tests": "In tests on other cells, a 4×4×4 mesh moved seven resistivities by −2 to +7%. In PBEsol, 200 atoms moved three glasses' by about 1%, and raised a better conductor's by 19%. Our own sum on VASP's matrix elements agreed within 3% in three cells, in r²SCAN and PBEsol.", "cautions": ["Some of these results are doubtful; see the notes after them."], "at_300_k_microohm_cm": 181.0, "its_standard_error_over_the_cells": 9.0, "by_cell_microohm_cm": {"1": 168.0, "2": 202.0, "3": 160.0, "4": 165.0, "5": 209.0, "6": 197.0}, "at_other_broadenings_microohm_cm": {"0.05 eV": 201.0, "0.2 eV": 176.0, "0.4 eV": 172.0}, "notes_on_the_results": {"cautions": ["In cells 2 and 5, the program found no broadening at which the conductivity is level at 300 K.", "Among the checked alloys that were calculated at 100 to 200 µΩ cm, one constant did as well as this method (22%), so a small difference from another such alloy may not be real."]}}, "thermal_conductivity": {"method": "The electrons' part is from the same Kubo–Greenwood sums, in r²SCAN without spin, by our plane-wave PAW DFT code. The vibrations' part is by the harmonic theory of Allen and Feldman, in r²SCAN without spin, by our plane-wave PAW DFT code. That relaxed the atoms of cells 1 and 2 again, and found the force constants by perturbation theory, at 500 eV and Γ with the levels smeared by 0.2 eV. They were interpolated to 4×4×4 wavevectors, and the theory's delta function was given a standard deviation of 0.56 to 0.57 meV. The structure is frozen at every temperature. Anharmonicity and the long free paths of sound waves are left out.", "known_error": "It failed our check on 17 totals from laboratories, with a root-mean-square error of the logarithm of 44%, against 42% for a guess from one resistivity for all. Without one paper's three Fe–Sn films, whose values are indirect, those are 27 and 39%. By a split made afterwards, the seven non-magnetic ones, all bulk glasses of Zr or Pd, give 9 and 15%, but are too few to judge by. The electrons' part has the resistivity's error. In five non-magnetic glasses the vibrations' part was 0.4 to 0.8 of what the measured total leaves after the Wiedemann–Franz law. Only room temperature was compared.", "total_at_300_k_w_per_m_k": 4.78, "electrons_part_at_300_k_w_per_m_k": 4.08, "their_lorenz_number_v2_per_k2": 2.47e-08, "vibrations_part_at_300_k_w_per_m_k": 0.7, "total_by_temperature_w_per_m_k": {"100 K": 1.88, "150 K": 2.65, "200 K": 3.37, "250 K": 4.08, "300 K": 4.78, "400 K": 6.18, "500 K": 7.58, "600 K": 8.99}}, "thermopower": {"method": "The same Kubo–Greenwood sums, in r²SCAN without spin, by our plane-wave PAW DFT code.", "known_error": "It isn't converged in the mesh or the broadening, and halving or doubling that flipped its sign in about a third of 270 alloys. In three papers' nine glasses, eight of them based on Ca or Ga, its sign was right, and its root-mean-square error was 4 µV/K, against 6 for guessing zero. It didn't follow their changes with composition.", "at_300_k_microvolt_per_k": 0.2, "its_standard_error_over_the_cells": 2.0, "at_other_broadenings_microvolt_per_k": {"0.05 eV": 0.0, "0.2 eV": 1.3}}, "density_of_states": {"method": "Our sums over the same levels, in r²SCAN without spin, by our plane-wave PAW DFT code, each broadened by exp(−x²/s²) with s = 0.15 eV, and counting both spins.", "known_error": "It wasn't checked against measurements. A measured Sommerfeld coefficient is larger than the bare one, by the electrons' coupling to vibrations and spins.", "at_the_fermi_level_per_ev_and_atom": 0.57, "bare_sommerfeld_coefficient_mj_per_k2_and_mole_of_atoms": 1.4, "by_depth_below_the_fermi_level_per_ev_and_atom": {"0.5 eV": 0.63, "1 eV": 0.7, "1.5 eV": 1.02, "2 eV": 1.44, "2.5 eV": 1.84, "3 eV": 2.14, "3.5 eV": 2.26, "4 eV": 2.2, "4.5 eV": 1.37, "5 eV": 0.66, "5.5 eV": 0.34, "6 eV": 0.23, "6.5 eV": 0.15, "7 eV": 0.13, "7.5 eV": 0.09, "8 eV": 0.07}}, "thermodynamics": {"method": "Our harmonic sums over the modes of cells 1 and 2, in r²SCAN without spin, by our plane-wave PAW DFT code, at constant volume and with no part for electrons or spins.", "known_error": "They weren't checked against measurements. They leave out anharmonicity, expansion, the glass transition and the configurational entropy.", "heat_capacity_j_per_g_k": {"100 K": 0.226, "150 K": 0.288, "200 K": 0.32, "250 K": 0.339, "300 K": 0.351, "400 K": 0.364, "500 K": 0.371, "600 K": 0.375}, "vibrational_entropy_at_300_k_j_per_k_and_mole_of_atoms": 32.0, "zero_point_energy_mev_per_atom": 36.2}, "run_times": ["r²SCAN ground state and Kubo–Greenwood sums in our DFT code, 6 runs (98 to 102 atoms): 208 to 296 s each on 16 vCPUs (AMD EPYC).", "r²SCAN relaxation, perturbation theory and Allen–Feldman sums in our DFT code, 2 runs (98 to 102 atoms): 956 to 978 s each on 16 vCPUs (AMD EPYC)."]}